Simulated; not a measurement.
{"formula": "SrIr4Zn8", "space_group": "I4/mmm", "property": "plasma frequency and Fermi velocity", "method": {"name": "r²SCAN", "program": "The DFT code and BoltzTraP2 26.3.1", "known_error": "In our tests on 28 metals, its plasma frequencies missed the measured ones by 13% in the median and were mostly too high, most of all in the magnets Fe and FeSn, at 1.7 and 2.6 times the measured."}, "notes": ["BoltzTraP2 interpolated the bands from 714 irreducible k-points. The sums over the Fermi surface are at 300 K, without spin–orbit coupling. The plasma frequency is Drude's, unscreened. All electrons are taken to have one mean free path λ, which isn't calculated. Correlations that make electrons heavier are left out."], "structure": {"cell": {"a": 8.624, "c": 5.571}, "sites": [["Sr", "2a", 0, 0, 0], ["Ir", "8f", 0.25, 0.25, 0.25], ["Zn", "8i", 0.3328, 0, 0], ["Zn", "8j", 0.2646, 0.5, 0]], "relaxed_in": "r²SCAN", "starting_structure": "a calculated one from the Alexandria database"}, "values": {"plasma_frequency_eV": 5.26, "rms_fermi_velocity_1e5_m_per_s": 7.21, "resistivity_times_mean_free_path_1e-16_ohm_m2": 13.5, "lowest_plasma_frequency_eV": 4.33, "highest_plasma_frequency_eV": 5.67, "resistivity_times_mean_free_path_along_best_axis_1e-16_ohm_m2": 12.0, "resistivity_times_mean_free_path_along_worst_axis_1e-16_ohm_m2": 17.8}, "ground_state": {"method": "r²SCAN", "program": "dft", "energy_above_hull_meV_per_atom": 15, "magnetic_order": "none"}, "notes_on_the_results": {"notes": ["The plasma frequency is 5.67 eV in the ab plane and 4.33 along c, with a root mean square of 5.26. On their own k-mesh, these sums have 0.32 states per eV and atom at the Fermi level.", "The resistivity times λ is 12.0 × 10⁻¹⁶ Ω m² in the ab plane and 17.8 along c, with a harmonic mean of 13.5."]}, "run_times": {"this_property": ["r²SCAN single point with band energies (13 atoms, 256 k-points, bands at 46 k-points): 32 s on 4 vCPUs (Intel Xeon).", "r²SCAN single point with band energies, 6 runs (13 atoms, 256 k-points): from 14 s (bands at 265 k-points) to 30 s (bands at 714 k-points) on 16 vCPUs (AMD EPYC), summing to 1.9 min.", "BoltzTraP2, band interpolation and Boltzmann transport, 4 runs (13 atoms, 7 bands): from 9 s (265 irreducible k-points) to 11 s (714 irreducible k-points) on 4 vCPUs (AMD EPYC), summing to 41 s.", "Together these used 36 vCPU-minutes."]}}